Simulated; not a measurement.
{"material": "P6₃/mmc Ti(10-10) on P4/mmm TaRu(101)", "family": "joints between two conductors", "design": {"substrate": "TaRu", "film": "Ti", "fit": 1}, "method": "One abrupt interface between two stoichiometric slabs in vacuum, at 0 K, with the film strained to the substrate. Indices are on the axes of each space group's standard setting. Each crystal was relaxed beforehand in r²SCAN+rVV10 in VASP. The learned potential PET-MAD ranked its faces and endings, and with D3 chose the arrangement, and but for magnetic metals and some other magnets set the film's thinning and inner displacements and each slab's far face, which DFT holds as they are. r²SCAN+rVV10 in our DFT code (PAW, 480 eV, dipole correction) relaxed up to 6 Å on each side of the interface, and the same atoms of each slab alone, for up to three pairs of endings. The values are those of the pair with the highest work of separation less the cost of its two cuts, which is the potential's less what the bare slabs gain in DFT.", "check_against_measurements": {"summary": "The works were compared with published values for 30 pairs. The 6 pairs of solid elements, whose values rest on estimated surface energies, were 0.27 J/m² off (root mean square), but the 24 of a metal on a carbide, nitride or boride, mostly measured as liquid drops and then raised by 28% (the median by which the solid metals' calculated surface energies exceed their liquids' measured surface tensions), were 1.3 J/m² too high on average, and their differences hardly beat predicting none (1.15 against 1.26 J/m²). The work functions of 41 faces, nearly all of elements, were 0.31 eV off, and 0.11 eV too low on average. Works between other compounds, and the distance, are unchecked. About a fifth of the library was added after this comparison: most of its magnets, ordered alloys and semimetals, every crystal of over 24 atoms, and those with Pr, Nd or a noble gas.", "properties": {"work of separation": {"bar": "missed, with an error in a change of 1.18 J/m², against a bar of 0.45 and 1.44 for predicting no change", "least_change_taken_as_resolved": "1.45 J/m²"}, "contact potential": {"bar": "missed, with an error in a change of 0.41 eV, against a bar of 0.30 and 0.82 for predicting no change", "least_change_taken_as_resolved": "0.45 eV"}}}, "warnings": ["Nothing tests how far the two crystals would react in time, or whether this interface could be grown. Other faces, endings or oxygen contents can give very different values."], "substrate": {"formula": "TaRu", "space_group": "P4/mmm", "lattice_lengths_A": [3.042, 3.042, 3.378], "face": "(101)", "cells_in_the_ending": 1, "outer_planes_before_relaxing": "TaRu, TaRu at 2.3 Å", "on_the_relaxed_bare_face": "each element's outermost atom lies at a depth of 0.0 Å for Ta and 0.2 Å for Ru", "bare_work_function_eV": 4.69}, "film": {"formula": "Ti", "space_group": "P6_3/mmc", "lattice_lengths_A": [2.93, 2.93, 4.638], "face": "(10-10)", "cells_in_the_ending": 1, "outer_planes_before_relaxing": "Ti, Ti at 0.8 Å, Ti at 2.5 Å", "note": "The lattice lengths are the unstrained crystal's, and the bare levels the strained film's.", "bare_work_function_eV": 4.02}, "fit": "1 cell of Ti(10-10) on 1 of TaRu(101), with [1-210] along [010], in 13.8 Å² and 22 atoms; the film is strained by +3.8% and −2.0% in the plane and −1.4% along its normal", "values": {"work_of_separation_J_per_m2": 5.58, "shortest_distance_across_A": 2.59, "contact_potential_eV": -0.67}, "standard_errors": {}, "definitions": {"work_of_separation_J_per_m2": "The energy to part the interface into two relaxed slabs, with the film still strained.", "shortest_distance_across_A": "The shortest distance between an atom of the substrate and one of the film.", "contact_potential_eV": "The film's work function less the substrate's, on the bare faces that join."}, "search": ["the learned potential PET-MAD, with D3's dispersion, relaxed 32 placings, and has a work of separation of 5.72 J/m² for this one", "TaRu ends, before relaxing and in one cell of its face, in TaRu, TaRu at 2.3 Å", "Ti ends, before relaxing and in one cell of its face, in Ti, Ti at 0.8 Å, Ti at 2.5 Å"], "other_endings": [], "bonding": "shortest distance across 2.59 Å (Ti–Ru, the film's atom first); contacts within 1.17 times their covalent radii and 0.7 Å of both atoms' shortest: Ti–Ru 14.5 per nm² at 2.59–2.60 Å, Ti–Ta 28.9 per nm² at 2.88–3.06 Å", "structure": {"cell_A": [[3.042, 0.0, 0.0], [0.0, 4.546, 0.0], [0.0, 0.0, 38.4]], "symbols": "Ta Ru Ta Ru Ta Ru Ta Ru Ta Ru Ta Ru Ti Ti Ti Ti Ti Ti Ti Ti Ti Ti", "substrate_atoms": 12, "positions_from_the_learned_potential_A": [[0.0, 3.04, 7.35], [1.52, 0.77, 7.56], [0.0, 0.76, 9.6], [1.52, 3.04, 9.61], [0.0, 2.99, 11.88], [1.52, 0.71, 11.88], [0.0, 0.61, 14.21], [1.52, 2.93, 14.02], [0.01, 2.37, 16.34], [1.53, 0.04, 16.5], [0.01, 0.03, 18.72], [1.53, 2.29, 18.58], [1.61, 0.01, 31.05], [0.09, 2.28, 30.33], [0.1, 0.01, 28.68], [1.62, 2.28, 27.96], [1.64, 0.0, 26.21], [0.11, 2.28, 25.47], [0.05, 0.01, 23.69], [1.61, 2.27, 23.04], [1.51, 0.03, 21.16], [0.04, 2.3, 20.74]], "relaxed_positions_A": [[0.0, 3.04, 7.35], [1.52, 0.77, 7.56], [0.0, 0.76, 9.6], [1.52, 3.04, 9.61], [0.0, 2.99, 11.88], [1.52, 0.71, 11.88], [0.0, 0.63, 14.23], [1.52, 2.96, 13.99], [0.01, 2.44, 16.32], [1.53, 0.11, 16.51], [0.01, 0.09, 18.69], [1.53, 2.36, 18.62], [1.55, 0.05, 31.12], [0.02, 2.32, 30.39], [0.04, 0.05, 28.74], [1.55, 2.32, 28.03], [1.57, 0.04, 26.27], [0.05, 2.32, 25.53], [0.03, 0.05, 23.71], [1.56, 2.32, 23.07], [1.53, 0.08, 21.13], [0.03, 2.35, 20.72]], "largest_force_eV_per_A": 0.027}, "run_times": ["structure search with the learned potential PET-MAD and D3 (22 atoms): 68 s on 16 vCPUs (Intel Xeon).", "r²SCAN+rVV10 relaxation of a slab in our DFT code, 3 runs (10 to 22 atoms): 16 to 72 s each on 16 vCPUs (AMD EPYC).", "r²SCAN+rVV10 single point of a slab in our DFT code, 3 runs (10 to 22 atoms): 13 to 39 s each on 16 vCPUs (AMD EPYC)."]}